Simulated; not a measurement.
{"material": "amorphous Ge₂₇As₁₂Se₆₁", "family": "selector and phase-change alloys", "design": {"base": "Se", "second": "As", "second_percent": 12, "third": "Ge", "third_percent": 27, "fourth": null, "fourth_percent": 0}, "nominal_atomic_percent": {"As": 12.0, "Ge": 27.0, "Se": 61.0}, "method": "One cell of this glass, which learned potentials quenched from the melt and DFT then relaxed. One cell's values scatter about the glass's. The melts were cooled under a load, which was chosen to bring six trial glasses near their measured densities. So fast a quench leaves more disorder than a real glass has, and the composition may really crystallise or unmix. VASP then calculated the cells in r²SCAN+rVV10 at one k-point, without spin. A cell counts as relaxed if no force is over 0.15 eV/Å. A learned potential proposes how the ions follow a strain or a field, and directions in which it slides are pinned. That can leave one cell's modulus a fifth too high. The moduli are Voigt's averages, an upper bound. Neighbours are counted within 0.4 Å of the sum of their covalent radii but not across four-membered rings, and their means are over the atoms. The mean bond length averages each kind of bond's median. The formation energy is from the elements' crystals and molecules, whose runs had their own cutoff and k-meshes, with no correction. The electrons' responses are plain r²SCAN's. The spectrum is of independent electrons on a finer mesh, with the empty bands raised by HSE06's shift. Tauc's line is fitted where α is 100,000 to 400,000 per cm. The index is at 1550 nm, from that spectrum alone. The index leaves out the defects' absorption, below the Tauc gap or under 0.25 eV in r²SCAN. A nearly gapless cell's index can be a fifth from the others'.", "check_against_measurements": {"summary": "Against measurements on chalcogenide films and glasses, this method's mean error, and its root-mean-square error in a change, were: density 3% low and 4% (32 cases, and 1 with no value); Young's modulus 14% low and 20% (32 cases); index 7% high and 11% (18 cases); dielectric constant κ 4% high and 24% (8 cases, and 2 with no value); Tauc gap 22% low and 29% (27 cases). Over amorphous materials of all sorts, they were 1% high and 2% for 50 bond lengths, and 1% high and 13% for 53 coordination numbers. Between like materials the Tauc gap did no better than predicting no change. There were too few cases to judge dielectric constant κ. No formation energy or thermal conductivity was compared.", "properties": {"density": {"bar": "met", "least_change_taken_as_resolved": "10%"}, "Young's modulus": {"bar": "missed, with an error in a change of 20%, against a bar of 13% and 44% for predicting no change", "least_change_taken_as_resolved": "22%"}, "refractive index": {"bar": "missed, with an error in a change of 11%, against a bar of 3.5% and 22% for predicting no change", "least_change_taken_as_resolved": "13%"}, "mean bond length": {"bar": "missed, with an error in a change of 2.7% among films, against a bar of 2% and 22% for predicting no change", "least_change_taken_as_resolved": "4%"}, "mean coordination number": {"bar": "missed, with an error in a change of 13% (15% among films), against a bar of 10% and 69% for predicting no change", "least_change_taken_as_resolved": "17%"}}, "failed": {"Tauc gap, between like materials": "an error in a change of 29%, against a bar of 9% and 24% for predicting no change"}}, "atoms_in_the_cell": {"As": 12, "Ge": 27, "Se": 61}, "density_g_per_cm3": 4.387, "youngs_modulus_gpa": 18.794, "mean_coordination": 2.64, "mean_bond_length_angstrom": 2.405, "formation_energy_ev_per_atom": -0.155, "static_dielectric_constant": 11.289, "refractive_index": 2.711, "tauc_gap_ev": 1.554, "bulk_modulus_gpa": 16.493, "shear_modulus_gpa": 7.173, "electronic_dielectric_constant": 7.153, "hse06_gap_between_levels_at_gamma_ev": 1.596, "failures": [], "structure_from_the_learned_potential": {"cubic_cell_side_angstrom": 14.245, "positions_angstrom": {"As": [[3.716, 3.712, 5.397], [1.51, 0.522, 1.412], [13.175, 11.519, 9.921], [8.444, 11.887, 0.654], [7.515, 3.537, 5.654], [0.029, 14.175, 8.18], [5.688, 3.283, 12.511], [10.918, 5.9, 13.875], [0.902, 2.836, 0.859], [4.339, 12.812, 10.288], [1.237, 10.485, 9.678], [13.486, 11.944, 1.172]], "Ge": [[9.318, 1.449, 13.465], [0.115, 3.064, 3.958], [4.999, 7.27, 4.429], [2.257, 0.485, 5.817], [11.677, 5.249, 4.944], [10.008, 7.002, 1.771], [7.313, 11.222, 11.475], [6.709, 6.913, 1.138], [11.134, 3.801, 9.811], [3.35, 4.553, 10.759], [8.032, 1.29, 2.18], [10.399, 2.252, 6.709], [11.181, 7.292, 10.401], [14.076, 4.673, 11.225], [8.933, 5.227, 12.461], [3.416, 7.614, 1.323], [2.539, 9.246, 6.363], [1.955, 9.8, 2.764], [10.853, 10.75, 3.139], [8.401, 10.838, 5.725], [4.999, 1.843, 4.337], [10.303, 12.11, 13.18], [2.741, 13.944, 12.818], [6.248, 9.856, 8.163], [9.032, 13.958, 3.986], [12.095, 8.269, 6.685], [2.056, 7.522, 11.984]], "Se": [[2.81, 7.067, 5.543], [5.483, 3.725, 10.137], [3.723, 14.113, 4.054], [12.427, 3.22, 11.949], [9.194, 9.422, 2.011], [5.57, 4.843, 6.409], [0.484, 14.209, 13.498], [7.386, 12.231, 4.097], [0.455, 9.188, 11.563], [2.076, 3.717, 2.789], [3.755, 0.573, 0.513], [3.5, 4.097, 13.083], [0.914, 8.768, 8.029], [0.082, 0.854, 4.899], [1.574, 11.29, 0.934], [13.934, 4.781, 5.551], [6.764, 10.703, 13.731], [11.516, 7.88, 12.693], [4.467, 10.624, 6.785], [5.905, 9.548, 10.485], [1.404, 3.458, 9.923], [8.818, 2.907, 11.633], [10.787, 10.66, 5.533], [3.44, 11.761, 12.27], [12.428, 11.048, 13.388], [12.966, 9.987, 2.538], [11.081, 0.088, 12.743], [12.746, 12.368, 7.716], [3.906, 8.189, 13.344], [7.805, 11.633, 7.86], [6.097, 2.661, 2.38], [10.812, 13.087, 2.552], [1.195, 7.625, 2.074], [13.019, 2.77, 2.027], [3.127, 2.219, 7.17], [4.357, 9.393, 2.656], [12.179, 2.213, 8.196], [7.637, 8.642, 5.219], [12.948, 5.89, 9.46], [0.689, 5.895, 13.081], [10.695, 3.127, 4.492], [10.564, 6.345, 6.687], [1.446, 10.763, 4.842], [0.012, 13.608, 10.518], [7.316, 7.87, 7.412], [2.087, 13.043, 7.448], [12.003, 6.675, 3.048], [7.481, 0.037, 0.1], [3.446, 0.751, 10.823], [6.65, 13.4, 10.872], [9.671, 2.717, 1.185], [10.099, 14.187, 6.146], [8.615, 3.399, 7.784], [4.671, 5.754, 2.102], [6.706, 1.285, 5.848], [6.656, 5.564, 13.116], [11.221, 9.111, 8.875], [8.213, 5.779, 2.691], [9.647, 11.088, 11.124], [8.976, 6.39, 10.37], [3.169, 6.8, 10.037]]}}, "structure_relaxed_by_dft": {"cubic_cell_side_angstrom": 14.27, "positions_angstrom": {"As": [[3.736, 3.789, 5.181], [1.42, 0.424, 1.335], [13.269, 11.45, 10.118], [8.353, 12.23, 0.404], [7.616, 3.474, 5.599], [13.754, 13.887, 7.874], [5.866, 3.478, 12.882], [10.955, 5.914, 14.001], [0.876, 2.745, 0.707], [4.213, 12.577, 10.197], [1.373, 10.456, 9.901], [13.455, 11.93, 1.146]], "Ge": [[9.271, 1.483, 13.405], [0.069, 3.16, 3.795], [5.175, 7.15, 4.721], [2.052, 0.661, 5.76], [11.725, 5.23, 5.025], [10.073, 7.083, 1.883], [7.334, 11.182, 11.312], [6.81, 6.992, 1.315], [11.263, 3.981, 9.734], [3.341, 4.447, 11.138], [7.798, 1.016, 2.051], [10.603, 2.181, 6.762], [11.303, 7.322, 10.526], [14.116, 4.696, 11.451], [9.022, 5.248, 12.519], [3.519, 7.695, 1.506], [2.577, 9.284, 6.42], [1.907, 9.851, 2.808], [10.869, 10.762, 3.077], [8.524, 10.918, 5.643], [4.987, 1.861, 4.254], [10.307, 12.264, 13.065], [2.759, 13.902, 12.765], [6.271, 9.883, 8.044], [9.28, 14.259, 4.167], [12.218, 8.298, 6.76], [2.096, 7.46, 12.217]], "Se": [[2.93, 7.055, 5.769], [5.46, 3.601, 10.505], [3.588, 14.226, 4.072], [12.286, 3.42, 12.058], [9.169, 9.403, 2.042], [5.604, 4.867, 6.295], [0.481, 14.107, 13.408], [7.634, 12.381, 4.068], [0.509, 9.11, 11.69], [2.049, 3.74, 2.605], [3.696, 0.512, 0.477], [3.63, 4.244, 13.47], [1.036, 8.799, 8.176], [14.202, 0.961, 4.738], [1.534, 11.242, 0.911], [14.042, 4.879, 5.422], [6.894, 10.691, 13.588], [11.553, 7.919, 12.832], [4.452, 10.733, 6.747], [5.958, 9.452, 10.369], [1.415, 3.204, 10.467], [8.766, 2.99, 11.61], [10.919, 10.659, 5.473], [3.496, 11.7, 12.344], [12.387, 11.123, 13.344], [12.94, 9.892, 2.369], [11.092, 0.204, 12.659], [12.783, 11.662, 7.81], [3.977, 8.177, 13.502], [7.842, 11.65, 7.792], [6.03, 2.727, 2.341], [10.876, 13.048, 2.512], [1.282, 7.605, 2.186], [12.989, 2.893, 1.864], [2.795, 2.544, 7.0], [4.308, 9.585, 2.741], [12.465, 2.488, 8.166], [7.772, 8.722, 5.06], [13.126, 5.944, 9.609], [0.67, 5.905, 13.339], [10.769, 3.107, 4.507], [10.725, 6.331, 6.844], [1.232, 10.628, 4.921], [13.862, 13.797, 10.272], [7.356, 7.929, 7.252], [1.816, 13.252, 7.387], [12.057, 6.723, 3.175], [7.354, 0.044, 13.761], [3.343, 0.525, 10.663], [6.535, 13.253, 10.527], [9.398, 2.7, 1.107], [10.368, 14.13, 6.454], [8.723, 3.35, 7.745], [4.786, 5.836, 2.296], [6.648, 1.306, 5.847], [6.76, 5.776, 13.184], [11.303, 9.113, 8.971], [8.32, 5.735, 2.741], [9.692, 11.197, 11.013], [9.094, 6.425, 10.438], [3.011, 6.61, 10.212]]}}, "run_times": ["melt and quench on a learned NEP in LAMMPS, and an anneal on PET-MAD-S 1.6, 6 runs (100 atoms): 700 to 1,049 s each on 4 vCPUs (AMD EPYC, Intel Xeon).", "r²SCAN+rVV10 relaxation in VASP, 6 runs (100 atoms): 623 to 1,488 s each on 16 vCPUs (AMD EPYC, Intel Xeon).", "r²SCAN response to a field in VASP, 4 runs (100 atoms): 1,444 to 2,426 s each on 16 vCPUs (AMD EPYC).", "r²SCAN+rVV10 force constants in VASP, 4 runs (100 atoms): 516 to 948 s each on 16 vCPUs (AMD EPYC, Intel Xeon).", "r²SCAN+rVV10 elastic constants in VASP, 6 runs (100 atoms): 927 to 1,323 s each on 16 vCPUs (AMD EPYC, Intel Xeon).", "HSE06 levels in VASP, 4 runs (100 atoms): 214 to 351 s each on 16 vCPUs (AMD EPYC, Intel Xeon).", "r²SCAN optical spectrum in VASP, 4 runs (100 atoms): 509 to 782 s each on 16 vCPUs (AMD EPYC, Intel Xeon)."]}